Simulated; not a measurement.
{"formula": "Rh2IrPd", "space_group": "R-3m", "property": "optical response and colour of a metal", "method": {"name": "r²SCAN", "program": "dft", "known_error": "In our tests on 21 metals, its reflectance near 633 nm missed the measured one by 4 percentage points in the median, but by 19 to 28 in copper, TiN and AuAl₂, and in an earlier test by 38 in VN."}, "notes": ["The spectrum is that of independent particles, without local fields or spin–orbit coupling. The free electrons' damping isn't calculated, but taken as 0.1 eV. The transitions between bands are smeared by 0.1 eV, and their lifetimes, which would smooth peaks and dips, are left out.", "A reflectance is a flat surface's at normal incidence, and the colour is that of its mirror reflection in daylight. They and ε are means over polarisations. The film is free-standing and has that mean ε, and the sunlight is AM1.5G. The sphere is far smaller than the wavelength, and a value for a range is a mean over photon energy.", "The lowest plasmon is taken as the first energy at which ε₁ rises through zero with an ε₂ under 2, or under 5 if that zero is sharp. The strongest peak of energy loss can lie far higher. Over 8 eV ε₁ often grazes zero, so the plasmon can be many eV wide, and another zero could have counted. Its energy hasn't been tested against measurement."], "values": {"unscreened_plasma_energy_of_free_electrons_eV": 7.75, "least_unscreened_plasma_energy_over_polarisations_eV": 7.0, "polarisation_of_plasmon_and_onset": "across c", "lowest_plasmon_eV": 8.65, "interband_onset_eV": null, "reflectance_percent": {"450 nm": 74, "550 nm": 81, "633 nm": 80, "650 nm": 80}, "permittivity_at_633_nm": {"ε1": -32, "ε2": 32}, "interband_ε2": {"0.5 eV": 214, "0.75 eV": 153, "1 eV": 75, "1.25 eV": 49, "1.5 eV": 39, "2 eV": 30, "3 eV": 15, "5 eV": 4.2}, "plasmonic_quality_−ε1/ε2_at_633_nm": 1.0, "colour_CIELAB": {"L*": 92, "a*": -1, "b*": 4, "C*": 4}, "sunlight_absorbed_by_an_opaque_piece_percent": 18, "daylight_through_a_10_nm_film_percent": 12, "width_of_hyperbolic_range_eV": 0.0, "absorption_of_a_small_sphere_in_water_um2_per_um3": {"400 to 700 nm": 7.6, "700 to 1350 nm": 1.5}, "mean_interband_ε2_from_800_to_2500_nm": 98}, "structure": {"cell": {"a": 2.714, "c": 26.573}, "sites": [["Rh", "6c", 0, 0, 0.252], ["Ir", "3a", 0, 0, 0], ["Pd", "3b", 0, 0, 0.5]], "relaxed_in": "r²SCAN", "starting_structure": "a calculated one from the Alexandria database"}, "ground_state": {"method": "r²SCAN", "program": "dft", "energy_above_hull_meV_per_atom": 39, "magnetic_order": "none"}, "notes_on_the_results": {"notes": ["The free electrons' plasma energy is 7.75 eV (8.1 across c and 7.0 along c). The plasmon is given for light polarised across c, where the crystal conducts best. With the transitions between bands, the lowest plasmon lies at 8.65 eV, where that polarisation's ε₁ rises through zero and ε₂, with the free electrons' part, is 1.9.", "For light polarised across c, the ε₂ of the transitions between bands is already over 1 at 0.3 eV, the lowest energy that is looked at, so no onset is given. A clear window, in which it stays under 1 just above the plasmon, is looked for only where the plasmon lies under 5 eV.", "At 633 nm, depending on the polarisation, it reflects 79% across c and 82% along c, a contrast of 2 points by the unrounded values.", "The absorption of a small sphere of it in water has no strong, clear peak between 0.5 and 5 eV, but rises to 90 μm² per μm³ by 5 eV. The sphere's plasmon needs ε₁ near −3.5 and a small ε₂."]}, "run_times": {"this_property": ["r²SCAN single point with independent-particle optics (4 atoms, 1,024 k-points, 77 bands, k·p interpolation between the k-points): 68 s on 4 vCPUs (AMD EPYC)."]}}